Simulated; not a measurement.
{"formula": "WMn5", "space_group": "F-43m", "property": "relaxed structure and formation energy", "method": {"name": "r²SCAN", "program": "dft", "known_error": "On magnetic metals in our tests, it missed measured formation enthalpies by 0.08 eV per atom and volumes by 2% on average. Its competing phases and elements may have used any of our builds. Put on one zero, their energies agreed within 0.13 meV per atom in nine of ten, but about one magnetic run in fifty ended in another state."}, "notes": ["A learned potential took the relaxation's first steps, and DFT finished it. No distortion of lower symmetry was looked for, except any that an order of spins or orbitals brings, so the crystal may be unstable against one.", "The values with spin–orbit coupling rest on a further run, with no atom moved and the spins started along c. All the others leave it out.", "The hull is built from a list of measured and predicted phases of these elements, in the same method. Most of those were relaxed by a learned potential and then loosely by DFT, which in a few left the potential's cell as it was.", "In our tests the cohesive energies of 22 transition metals missed by 0.4 eV per atom on average, and a compound carries its elements' errors in proportion.", "The states at the Fermi level are averaged over about 0.1 eV.", "A label such as Mn1 counts that element's sites, in the structure's order.", "The formation energy is relative to bcc W and antiferromagnetic δ-Mn (lower in r²SCAN than its usual form).", "Our list of phases has no other structure of this formula, so none was compared.", "r²SCAN can give a metal moments that are too large, or that the real one lacks, and can choose the wrong order.", "r²SCAN's large moments on Mn made several metals' volumes over 5% too large in our tests."], "caution": "Some of these results are doubtful; see the notes after them.", "values": {"formation_energy_eV_per_atom": 0.147, "energy_above_hull_meV_per_atom": 147, "cohesive_energy_eV_per_atom": 3.87, "band_gap_eV": 0.0, "states_at_fermi_level_per_eV_per_atom": 0.69, "unenhanced_sommerfeld_coefficient_mJ_per_K2_per_mol_of_atoms": 1.62, "density_g_per_cm3": 9.92, "volume_Å3_per_atom": 12.8, "magnetic_order": "antiferromagnetic", "kind_of_order_is_decided_in_this_method": true, "net_moment_μB_per_formula_unit": 0.0, "formation_energy_with_spin_orbit_eV_per_atom": 0.152, "band_gap_with_spin_orbit_eV": 0.0, "states_at_fermi_level_with_spin_orbit_per_eV_per_atom": 0.69, "dimensions_of_bonding": 3, "is_polar": false, "nearest_neighbours_Å": {"Mn–Mn": 2.35, "W–Mn": 2.8}, "neighbours": {"W": "16 Mn (12 at 2.80 and 4 at 2.92 Å)", "Mn1": "12 Mn at 2.79 Å and 4 W at 2.92 Å", "Mn2": "9 Mn (3 at 2.35, 3 at 2.42 and 3 at 2.79 Å) and 3 W at 2.80 Å [icosahedron]"}, "lowest_mixture_of_other_formulas": [{"formula": "Mn", "share_of_atoms": 0.833}, {"formula": "W", "share_of_atoms": 0.167}], "energy_above_that_mixture_meV_per_atom": 147}, "structure": {"cell": {"a": 6.747}, "sites": [["W", "4a", 0, 0, 0], ["Mn", "4c", 0.25, 0.25, 0.25], ["Mn", "16e", 0.6234, 0.6234, 0.6234]], "relaxed_in": "r²SCAN", "before_relaxation": {"source": "a calculated one from the Alexandria database", "space_group": "F-43m", "cell": {"a": 6.61}, "sites": [["W", "4a", 0, 0, 0], ["Mn", "4c", 0.25, 0.25, 0.25], ["Mn", "16e", 0.6234, 0.6234, 0.6234]]}}, "notes_on_the_results": {"notes": ["In its magnetic order, a distortion strains the crystal by up to 1.3% and shifts atoms by up to 0.04 Å, which is averaged out in the structure that is given."]}, "run_times": {"relaxation_and_ground_state": ["The learned potential PET-OMat, first guess at the structure, which DFT may not use (6 atoms): 9 s on 4 vCPUs (AMD EPYC).", "r²SCAN single point, 3 runs (6 atoms, spin-polarised): from 15 s (5×5×5 k-mesh) to 23 s (8×8×8 k-mesh, light settings) on 4 vCPUs, summing to 54 s.", "r²SCAN relaxation, 2 runs (6 atoms, 8×8×8 k-mesh, spin-polarised, 8 steps): 21 to 22 s each on 4 vCPUs (AMD EPYC).", "r²SCAN relaxation, 3 runs (spin-polarised): from 15 s (6 atoms, 8×8×8 k-mesh, 8 steps) to 38 s (12 atoms, 216 k-points, 10 steps) on 16 vCPUs, summing to 76 s.", "r²SCAN single point, 15 runs (spin-polarised): from 6 s (6 atoms, 864 k-points, light settings) to 27 s (12 atoms, 432 k-points, light settings) on 4 vCPUs, summing to 3.7 min.", "r²SCAN single point, 5 runs (12 atoms, spin-polarised): from 8 s (432 k-points, light settings) to 21 s (576 k-points) on 16 vCPUs (AMD EPYC), summing to 67 s.", "r²SCAN single point with band energies (12 atoms, 576 k-points, bands at 157 k-points, spin-polarised): 37 s on 16 vCPUs (AMD EPYC).", "r²SCAN single point with density of states (12 atoms, 108 k-points, 864-point k-mesh for the density of states, spin-polarised): 15 s on 16 vCPUs (AMD EPYC).", "r²SCAN+SOC single point with density of states (12 atoms, 108 k-points, 864-point k-mesh for the density of states): 28 s on 16 vCPUs (AMD EPYC).", "Together these used 81 vCPU-minutes."]}}